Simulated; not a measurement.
{"formula": "RbPaNpO6", "space_group": "Imma", "property": "electric field gradients and quadrupole couplings", "method": {"name": "r²SCAN", "program": "dft", "known_error": "In our tests on 74 crystals, none a known magnet or with a U, 83 quadrupole couplings lay typically 10% from the measured ones, but small ones can be far off, and in four salts with nearly degenerate d orbitals Fe's Mössbauer splittings were mostly 1.6 to 3 times too large."}, "notes": ["The gradients are for atoms at rest. Vzz is the tensor's principal value of largest size. A coupling is the size of eQVzz/h, for the isotope's tabulated quadrupole moment Q (Stone, IAEA, INDC(NDS)-0833, 2021). A site's number counts its element's sites in the structure's order.", "Spin–orbit coupling is left out, which can move the gradients at and beside Pa and Np. In our tests it moved some heavy elements' by next to nothing, and Bi's in Bi₂Se₃ by over half.", "The gradients are those of the magnetic state, whose order, uneven filling of the orbitals or slight distortion can give a site a gradient or an asymmetry that the structure's symmetry forbids. Where it makes a site's atoms differ, the largest is given. An NQR line leaves out the hyperfine field of that order, which would split it.", "The remaining notes are on the crystal's structure and ground state.", "Few compounds of Pa have been made, so a missing competing phase is likelier than usual.", "A partly filled 5f shell has several states in r²SCAN, and a calculation can end in one that is up to 0.1 eV per atom above the lowest, with another gap and another ranking of the magnetic orders.", "The ground state's moments on neptunium are the spins alone, without the orbital moments that spin–orbit coupling brings. The real moments on neptunium, and their order, may be quite different, or they may vanish.", "r²SCAN puts the filled 5f levels of neptunium too high and the empty ones too low, so the real gap may be much wider than r²SCAN's, as it was by 1.5 to 2 eV in our tests of three dioxides.", "With spin–orbit coupling a gap in r²SCAN is usually too narrow, so it needn't be nearer the real one than the gap without.", "r²SCAN can choose the wrong magnetic order, or give one to a crystal that really has none."], "caution": "Some of these results are doubtful; see the notes after them.", "values": {"sites": {"Rb": {"Vzz_1e21_V_per_m2": 0.36, "asymmetry": 0.02, "Vzz_axis": "along b", "isotope": "87Rb", "quadrupole_coupling_size_MHz": 1.18, "highest_NQR_line_MHz": 0.589}, "Pa": {"Vzz_1e21_V_per_m2": null}, "Np": {"Vzz_1e21_V_per_m2": null}, "O1": {"Vzz_1e21_V_per_m2": 0.49, "asymmetry": 0.89, "isotope": "17O", "quadrupole_coupling_size_MHz": 0.306, "highest_NQR_line_MHz": 0.082}, "O2": {"Vzz_1e21_V_per_m2": 3.57, "asymmetry": 0.46, "isotope": "17O", "quadrupole_coupling_size_MHz": 2.21, "highest_NQR_line_MHz": 0.638}, "O3": {"Vzz_1e21_V_per_m2": 2.63, "asymmetry": 0.49, "isotope": "17O", "quadrupole_coupling_size_MHz": 1.63, "highest_NQR_line_MHz": 0.469}}}, "structure": {"cell": {"a": 7.915, "b": 7.938, "c": 11.164}, "sites": [["Rb", "4e", 0, 0.25, 0.6219], ["Pa", "4c", 0.25, 0.25, 0.25], ["Np", "4a", 0, 0, 0], ["O", "4e", 0, 0.25, 0.3223], ["O", "4e", 0, 0.25, 0.9412], ["O", "16j", 0.184, 0.051, 0.123]], "relaxed_in": "r²SCAN", "starting_structure": "a calculated one from the Alexandria database"}, "ground_state": {"method": "r²SCAN", "program": "dft", "energy_above_hull_meV_per_atom": 63, "magnetic_order": "antiferromagnetic"}, "notes_on_the_results": {"notes": ["In 10²¹ V/m², Vzz comes out as +13.2 (asymmetry 0.79) at Pa and +9.39 (asymmetry 0.20) at Np. That isn't given as a value, since the f shell may be partly filled, and this calculation can't be relied on for which of its orbitals are filled.", "Where the asymmetry is near 1, Vzz's sign and axis say little.", "The remaining notes are on the crystal's structure and ground state.", "The ground state's band edges weren't searched for again with spin–orbit coupling, so its gap with that may be too wide."]}, "run_times": {"this_property": ["r²SCAN single point with electric field gradients (36 atoms, 64 k-points, spin-polarised): 84 s on 16 vCPUs (Intel Xeon)."]}}